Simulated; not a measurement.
{"formula": "AuSn2Sb", "space_group": "R3m", "property": "relaxed structure and formation energy", "method": {"name": "r²SCAN+rVV10", "program": "dft"}, "notes": ["A learned potential took the relaxation's first steps, and DFT finished it. No distortion of lower symmetry was looked for, except any that an order of spins or orbitals brings, so the crystal may be unstable against one.", "The values with spin–orbit coupling rest on a further run, with no atom moved. All the others leave it out.", "The hull is built from a list of measured and predicted phases of these elements, in the same method. Most of those were relaxed by a learned potential and then loosely by DFT, which in a few left the potential's cell as it was.", "In our tests the cohesive energies of 22 transition metals missed by 0.4 eV per atom on average, and a compound carries its elements' errors in proportion.", "The states at the Fermi level are averaged over about 0.1 eV.", "A label such as Sn1 counts that element's sites, in the structure's order.", "The formation energy is relative to fcc Au, grey Sn and rhombohedral Sb."], "caution": "Some of these results are doubtful; see the notes after them.", "values": {"formation_energy_eV_per_atom": 0.05, "energy_above_hull_meV_per_atom": 139, "cohesive_energy_eV_per_atom": 3.34, "band_gap_eV": 0.0, "states_at_fermi_level_per_eV_per_atom": 0.26, "unenhanced_sommerfeld_coefficient_mJ_per_K2_per_mol_of_atoms": 0.61, "density_g_per_cm3": 7.3, "volume_Å3_per_atom": 31.65, "magnetic_order": "none", "formation_energy_with_spin_orbit_eV_per_atom": 0.051, "band_gap_with_spin_orbit_eV": 0.0, "states_at_fermi_level_with_spin_orbit_per_eV_per_atom": 0.26, "dimensions_of_bonding": 3, "is_polar": true, "nearest_neighbours_Å": {"Au–Sn": 2.68, "Sn–Sb": 2.84}, "neighbours": {"Au": "4 Sn at 2.68 Å [tetrahedron, angles 106 to 113°]", "Sn1": "1 Au at 2.68 Å and 3 Sb at 2.84 Å", "Sn2": "3 Au at 2.68 Å and 1 Sb at 2.89 Å", "Sb": "4 Sn (3 at 2.84 and 1 at 2.89 Å) [tetrahedron, angles 98 to 120°]"}, "lowest_mixture_of_other_formulas": [{"formula": "AuSnSb", "space_group": "Pbca", "share_of_atoms": 0.75, "formation_energy_eV_per_atom": -0.118, "structure_is_by_analogy": true}, {"formula": "Sn", "share_of_atoms": 0.25}], "energy_above_that_mixture_meV_per_atom": 139}, "structure": {"cell": {"a": 4.271, "c": 24.04}, "sites": [["Au", "3a", 0, 0, 0], ["Sn", "3a", 0, 0, 0.1114], ["Sn", "3a", 0, 0, 0.6235], ["Sb", "3a", 0, 0, 0.5031]], "relaxed_in": "r²SCAN+rVV10", "before_relaxation": {"source": "a calculated one from the Alexandria database", "space_group": "R3m", "cell": {"a": 4.356, "c": 24.423}, "sites": [["Au", "3a", 0, 0, 0], ["Sn", "3a", 0, 0, 0.1119], ["Sn", "3a", 0, 0, 0.6234], ["Sb", "3a", 0, 0, 0.5029]]}}, "notes_on_the_results": {"notes": ["Another structure of this formula, one from Alexandria in space group R-3m, lies 98 meV per atom below the crystal. That structure has a formation energy of −0.048 eV per atom and 25.4 Å³ per atom, and is listed with 4 atoms in its primitive cell. On its own mesh of k-points, that structure's gap is zero in r²SCAN+rVV10.", "No moments survive from a start with parallel spins."], "on_the_method": {"known_error": "On compounds with a large volume per atom in our tests, it missed measured formation enthalpies by 0.06 eV per atom and volumes by 1.7% on average. Its competing phases and elements may have used any of our builds. Put on one zero, their energies agreed within 0.13 meV per atom in nine of ten, but about one magnetic run in fifty ended in another state."}}, "run_times": {"relaxation_and_ground_state": ["The learned potential PET-MAD, first guess at the structure, which DFT may not use (4 atoms): 18 s on 4 vCPUs (AMD EPYC).", "r²SCAN+rVV10 single point, 3 runs (4 atoms): from 8 s (81 k-points, spin-polarised) to 14 s (256 k-points, spin-polarised, light settings) on 4 vCPUs (Intel Xeon), summing to 30 s.", "r²SCAN+rVV10 relaxation (4 atoms, 338 k-points, 6 steps): 35 s on 4 vCPUs (Intel Xeon).", "r²SCAN+rVV10 relaxation (4 atoms, 2,048 k-points, 6 steps): 26 s on 16 vCPUs (Intel Xeon).", "r²SCAN+rVV10 single point with band energies (4 atoms, 392 k-points, bands at 229 k-points): 38 s on 4 vCPUs (Intel Xeon).", "r²SCAN+rVV10 single point with density of states (4 atoms, 1,323 k-points): 9 s on 16 vCPUs (Intel Xeon).", "r²SCAN+rVV10+SOC single point with density of states (4 atoms, 1,323 k-points): 30 s on 16 vCPUs (Intel Xeon).", "Together these used 25 vCPU-minutes."]}}